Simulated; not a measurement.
{"formula": "RbClO3", "space_group": "R3m", "property": "the optical frequencies, with the atoms that move in each", "method": {"name": "lattice dynamics at Γ, starting from the crystal as relaxed in revPBE", "program": "our DFT code", "run_in": "revPBE", "as_run": ["Our DFT code calculated the vibrations at Γ by perturbation theory in revPBE, for the relaxed crystal."], "in_general": "The harmonic frequencies at the zone centre of the primitive cell are calculated in the ground state's own method and magnetic order, for a metal or an insulator. They leave out the longitudinal shift, anharmonicity and the rest of the zone, so they can't show that a crystal is stable. Against 15 or more crystals' measurements, r²SCAN's and HSE06's highest frequency was typically 2 or 3% off, more if soft. Our DFT code gives the force constants, or VASP the forces on displaced atoms, from which our own scripts take them. The scripts impose the crystal's symmetry and the acoustic sum rule, and find the modes."}, "notes": ["Our DFT code calculated the vibrations at Γ by perturbation theory in revPBE, for the relaxed crystal."], "structure": {"cell": {"a": 6.142, "c": 10.68}, "sites": [["Rb", "3a", 0, 0, 0], ["Cl", "3a", 0, 0, 0.5019], ["O", "9b", 0.1327, 0.8673, 0.4497]], "relaxed_in": "revPBE", "starting_structure": "a measured one from the Crystallography Open Database"}, "values": {"lowest_optical_vibration_at_Γ_in_cm⁻¹": 41, "highest_vibration_at_Γ_without_the_longitudinal_shift_in_cm⁻¹": 901}, "notes_on_the_results": {"notes": ["Optical vibrations at Γ in cm⁻¹, each with the element that has the largest share of its kinetic energy: 41 (100% O), 62 (49% Rb), 65 (×2, 49% Rb), 92 (×2, 94% O), 443 (×2, 88% O), 568 (71% O), 885 (72% O), 901 (×2, 60% O). In a polar crystal these are the transverse frequencies.", "Each element's frequency in cm⁻¹, if one of its atoms moved in every primitive cell, all in step, with the other atoms held, as a root mean square over sites and directions: Rb 46, Cl 580 and O 487. The root mean square of all the frequencies at Γ, with the three acoustic ones as zero, is 458 cm⁻¹."]}, "run_times": {"this_calculation": ["Our DFT code, revPBE DFPT Γ-point phonons with their ground state (5 atoms, 80 k-points): 9 s on 4 vCPUs (AMD EPYC)."]}}